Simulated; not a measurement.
{"formula": "CsFe2F6", "space_group": "C2/m", "property": "electric field gradients and quadrupole couplings", "method": {"name": "r²SCAN+U (U = 2.5 eV on Fe)", "program": "dft", "known_error": "In our tests on 74 crystals, none a known magnet or with a U, 83 quadrupole couplings lay typically 10% from the measured ones, but small ones can be far off, and in four salts with nearly degenerate d orbitals Fe's Mössbauer splittings were mostly 1.6 to 3 times too large."}, "notes": ["The gradients are for atoms at rest. Vzz is the tensor's principal value of largest size. A coupling is the size of eQVzz/h, for the isotope's tabulated quadrupole moment Q (Stone, IAEA, INDC(NDS)-0833, 2021). A site's number counts its element's sites in the structure's order.", "The gradients are those of the magnetic state, whose order, uneven filling of the orbitals or slight distortion can give a site a gradient or an asymmetry that the structure's symmetry forbids. Where it makes a site's atoms differ, the largest is given. An NQR line leaves out the hyperfine field of that order, which would split it.", "The remaining notes are on the crystal's structure and ground state.", "A real form can lie above another if it is made at high pressure or temperature. DFT can also misrank two forms, as r²SCAN puts rutile above anatase, and hcp Co above bcc.", "r²SCAN+U can choose the wrong magnetic order, or give one to a crystal that really has none.", "With a U, an order of the d orbitals can distort a crystal far more than it really does."], "caution": "Some of these results are doubtful; see the notes after them.", "structure": {"cell": {"a": 12.673, "b": 7.46, "c": 7.416, "beta": 124.39}, "sites": [["Cs", "4i", 0.3774, 0, 0.6297], ["Fe", "2a", 0, 0, 0], ["Fe", "2c", 0, 0, 0.5], ["Fe", "4e", 0.25, 0.25, 0], ["F", "4i", 0.0753, 0, 0.3357], ["F", "4i", 0.3151, 0, 0.0705], ["F", "8j", 0.1193, 0.1883, 0.6817], ["F", "8j", 0.127, 0.2027, 0.0737]], "relaxed_in": "r²SCAN+U (U = 2.5 eV on Fe)", "starting_structure": "a measured one from the Crystallography Open Database"}, "values": {"sites": {"Cs": {"Vzz_1e21_V_per_m2": 0.69, "asymmetry": 0.96, "Vzz_axis": "at 48° to its shortest bond (to F)", "isotope": "133Cs", "quadrupole_coupling_size_MHz": 0.057, "highest_NQR_line_MHz": 0.011}, "Fe1": {"Vzz_1e21_V_per_m2": 18.7, "asymmetry": 0.41}, "Fe2": {"Vzz_1e21_V_per_m2": -1.89, "asymmetry": 0.5}, "Fe3": {"Vzz_1e21_V_per_m2": 8.01, "asymmetry": 0.49}, "F1": {"Vzz_1e21_V_per_m2": 6.94, "asymmetry": 0.36}, "F2": {"Vzz_1e21_V_per_m2": 6.66, "asymmetry": 0.41}, "F3": {"Vzz_1e21_V_per_m2": 8.32, "asymmetry": 0.29}, "F4": {"Vzz_1e21_V_per_m2": 6.75, "asymmetry": 0.42}}}, "ground_state": {"method": "r²SCAN+U", "program": "dft", "energy_above_hull_meV_per_atom": 11, "magnetic_order": "ferrimagnetic", "kind_of_order_is_decided_in_this_method": false}, "notes_on_the_results": {"notes": ["At Fe1, Fe2, Fe3, F1, F2, F3 and F4, a coarser mesh of k-points may change the gradient by up to a quarter, or by 0.04 × 10²¹ V/m² where it is small.", "Where the asymmetry is near 1, Vzz's sign and axis say little.", "The remaining notes are on the crystal's structure and ground state.", "The crystal's relaxation began in space group Fd-3m with 18 atoms in the primitive cell, and didn't keep that symmetry.", "The crystal lies 11 meV per atom above another structure of this formula, a measured one (COD 1529267) in space group Pnma.", "The electrons with a U may settle in several states, and this is the lowest that a search found in this cell.", "The crystal comes out as a metal with its U, which suits insulators: a U favours moments, and an order of charges or orbitals that would open a gap can be missed."]}, "run_times": {"this_property": ["r²SCAN+U single point with electric field gradients, 2 runs (18 atoms, spin-polarised): 83 s (7×7×7 k-mesh) and 3.5 min (700 k-points) on 16 vCPUs (AMD EPYC)."]}}